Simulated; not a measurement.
{"formula": "Sr2WMoO6", "space_group": "P2_1/c", "property": "band gap", "method": {"name": "HSE06, without phonons or spin–orbit coupling", "program": "dft", "known_error": "In our one test on a magnet of a 4d or 5d metal HSE06's gap was about 2 eV wider than the measured one, and in 44 magnetic insulators of 3d metals it missed by 0.7 eV on average."}, "notes": ["Spin–orbit coupling, which is left out, may change this gap.", "An atomic sphere holds only a third to three quarters of a 4d or 5d ion's spin.", "Coordinates of k are in the reciprocal axes of the conventional cell.", "The remaining notes are on the crystal's structure and ground state.", "The gap in r²SCAN+U may be too narrow, but a U on Mo or W can also open a gap in a crystal that is really a metal.", "The magnetic orders were compared without spin–orbit coupling, which is strong on W, and can change which is lowest.", "r²SCAN+U can choose the wrong magnetic order, or give one to a crystal that really has none."], "caution": "Some of these results are doubtful; see the notes after them.", "structure": {"cell": {"a": 5.724, "b": 5.74, "c": 9.771, "beta": 126}, "sites": [["Sr", "4e", 0.2574, 0.0242, 0.7499], ["W", "2a", 0, 0, 0], ["Mo", "2d", 0.5, 0, 0.5], ["O", "4e", 0.1783, 0.0083, 0.2381], ["O", "4e", 0.2489, 0.7277, 0.0332], ["O", "4e", 0.3041, 0.216, 0.0318]], "relaxed_in": "r²SCAN+U (U = 3 eV on W and 2.7 eV on Mo)", "starting_structure": "a calculated one from the Alexandria database"}, "values": {"band_gap_eV": 1.13, "gap_type": "indirect, but nearly direct", "valence_top_at": "zone-boundary point k = (0.5, 0.5, −0.5)", "conduction_bottom_at": "zone-boundary point k = (0, 0, 0.5)", "least_direct_gap_eV": 1.16, "least_direct_gap_at": "zone-boundary point k = (0.5, 0.5, −1)", "band_gap_with_spin_orbit_eV": null, "sizes_of_the_largest_moments_within_atomic_spheres_μB": {"Mo": 1.54, "W": 0.4}}, "ground_state": {"method": "r²SCAN+U", "program": "dft", "energy_above_hull_meV_per_atom": 0, "band_gap_eV": 1.26, "band_gap_with_spin_orbit_eV": 1.22, "magnetic_order": "antiferromagnetic"}, "notes_on_the_results": {"notes": ["HSE06 can hold up moments and open a false gap in a compound of a 4d or 5d metal that is really a metal, as many ruthenates and molybdates are.", "HSE06 with spin–orbit coupling isn't set up here for magnets. The change that the coupling makes in r²SCAN+U would leave a gap of 1.09 eV, but what it does to this partly filled shell there needn't hold in HSE06.", "The remaining notes are on the crystal's structure and ground state.", "The lowest calculated mixture of competing phases rests on the fitted energy of Mo, with which that metal's compounds are usually off by 0.1 eV for each of its atoms, and seldom by over 0.3. Alloys and other metal-rich compounds of Mo are left out in r²SCAN+U, and one of them might lower the mixture."]}, "run_times": {"this_property": ["HSE06 single point with band energies, 2 runs (20 atoms, 36 k-points, bands at 6 k-points, spin-polarised): 80 to 94 s each on 16 vCPUs (AMD EPYC).", "PBEsol+U single point, 2 runs (20 atoms, 12 k-points, spin-polarised): 9 to 10 s each on 4 vCPUs (AMD EPYC).", "PBEsol+U search for the lowest filling of the orbitals (20 atoms, 12 k-points, spin-polarised, light settings): 51 s on 4 vCPUs (AMD EPYC).", "Together these used 51 vCPU-minutes."]}}